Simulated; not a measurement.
{"formula": "Mn3Al2Si3O12", "space_group": "Ia-3d", "property": "the elastic constants, and the bulk, shear and Young's moduli", "method": {"name": "small strains, starting from the crystal as relaxed in optB86b-vdW", "program": "VASP 6.6.1", "run_in": "optB86b-vdW", "as_run": ["VASP strained the relaxed crystal, in optB86b-vdW."], "in_general": "The cell is strained slightly along each independent direction, its atoms are relaxed, and the elastic constants are read from the stresses, in the ground state's own method and magnetic order. The moduli are Hill's means for a dense polycrystal at 0 K. They say how a perfect crystal gives at first, and nothing of when it yields or breaks. Our DFT code, VASP or ABINIT gives the forces and stresses, and our own scripts fit the constants to them. Outside our DFT code they also relax the atoms, and they correct VASP's stress for its cutoff."}, "notes": ["VASP strained the relaxed crystal, in optB86b-vdW."], "structure": {"cell": {"a": 11.657}, "sites": [["Mn", "24c", 0.125, 0, 0.25], ["Al", "16a", 0, 0, 0], ["Si", "24d", 0.375, 0, 0.25], ["O", "96h", 0.0345, 0.0483, 0.6522]], "relaxed_in": "optB86b-vdW", "starting_structure": "a measured one from the Crystallography Open Database"}, "values": {"bulk_modulus_in_GPa": 167, "shear_modulus_in_GPa": 85, "Young's_modulus_in_GPa": 217}, "notes_on_the_results": {"notes": ["Elastic constants in GPa (atoms relaxed under strains of about 1%, averaged over magnetic domains): C₁₁ = 286, C₁₂ = 108, C₄₄ = 81.8.", "A polycrystal, by Hill's mean: bulk modulus 167 GPa, shear modulus 84.6 GPa, Young's modulus 217 GPa, Poisson's ratio 0.28."]}, "run_times": {"this_calculation": ["The learned potential PET-OMat, finite-difference Hessian to precondition DFT's relaxation, 5 runs (80 atoms): 38 to 93 s each on 4 vCPUs (AMD EPYC), summing to 5.5 min.", "VASP, optB86b-vdW relaxation in a fixed cell for the elastic constants, 5 runs (80 atoms, 3×3×3 k-mesh, spin-polarised): from 45 min (3 steps) to 2.4 h (4 steps) on 32 vCPUs, summing to 7.1 h.", "Together these used 228 vCPU-hours."]}}